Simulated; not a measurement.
{"formula": "KBOF2", "space_group": "P2_1/c", "property": "point defect", "of": {"defect": "K vacancy", "site": ["K", "4e", 0.1039, 0.0928, 0.431]}, "method": {"name": "r²SCAN supercell at one k-point, searched from several starting structures in PBEsol, corrected for its size, and set against HSE06's band edges", "program": "VASP 6.6.1, with our DFT code for the band edges and the permittivity, and pydefect 0.10.1 for the correction", "known_error": "This sort of defect wasn't checked systematically, but donors' levels deeper than 0.1 eV were 0.4 eV from measured ones on average, and anion vacancies' 0.6 eV, and localised holes were up to 0.8 eV too deep; formation energies were 0.5 eV off for Schottky and Frenkel pairs, nearly all in halides, and a like calculation of neutral oxygen vacancies was 0.8 eV off."}, "notes": ["The remaining notes are on the crystal's structure and ground state.", "The gap in r²SCAN is typically 20 to 30% too narrow, by our tests."], "caution": "Some of these results are doubtful; see the notes after them.", "values": {"host_band_gap_eV": 8.11, "stable_charges": [0, -1], "further_charges_may_be_stable": true, "transition_levels": [{"charges": "0/-1", "above_valence_band_eV": 2.55, "below_conduction_band_eV": 5.56, "kind": "hole localised at the defect"}], "formation_energy_with_fermi_level_at_valence_band_top_eV": {"0": 1.35, "-1": 3.91}, "formation_energy_with_fermi_level_in_mid_gap_eV": -0.15, "growth_for_these_energies": {"favours_the_defect": "most", "chemical_potentials_from_elements_at_0_K_eV": {"K": -3.37}, "in_equilibrium_with": ["O₂ gas at 1000 K and 1 bar", "solid KBF₄ from the Materials Project", "solid K₅B₁₉O₃₁ from the Materials Project"]}, "opposite_growth": {"chemical_potentials_from_elements_at_0_K_eV": {"K": -1.24}, "in_equilibrium_with": ["solid KF from the Materials Project", "solid K₂B₄O₇ from the Materials Project", "solid B₆O from the Materials Project"], "adds_to_formation_energy_eV": 2.13}, "unpaired_electrons": {"0": 1, "-1": 0}, "capture_of_a_carrier": {"charge_before": 0, "captures": "electron", "zero_phonon_line_eV": 5.56, "relaxation_energy_eV": 1.85, "mean_phonon_energy_meV": 106, "huang_rhys_factor": null, "classical_barrier_to_nonradiative_capture_eV": 1.87, "emission_peak_if_radiative_eV": 3.71, "emission_width_at_300_K_eV": 1.06}}, "structure": {"cell": {"a": 9.732, "b": 6.919, "c": 15.077, "beta": 128.7}, "sites": [["K", "4e", 0.1039, 0.0928, 0.431], ["K", "4e", 0.2852, 0.5664, 0.5823], ["K", "4e", 0.347, 0.7163, 0.8527], ["B", "4e", 0.0844, 0.1476, 0.1762], ["B", "4e", 0.2859, 0.1079, 0.6913], ["B", "4e", 0.346, 0.2332, 0.8654], ["O", "4e", 0.1414, 0.2386, 0.6256], ["O", "4e", 0.1999, 0.1392, 0.2967], ["O", "4e", 0.3576, 0.0828, 0.8062], ["F", "4e", 0.051, 0.549, 0.6313], ["F", "4e", 0.0896, 0.7152, 0.3665], ["F", "4e", 0.2292, 0.5818, 0.1357], ["F", "4e", 0.3431, 0.1514, 0.9531], ["F", "4e", 0.421, 0.1662, 0.6827], ["F", "4e", 0.4902, 0.6547, 0.0692]], "relaxed_in": "r²SCAN", "starting_structure": "a measured one from the Crystallography Open Database"}, "ground_state": {"method": "r²SCAN", "program": "our DFT code", "energy_above_hull_meV_per_atom": 0, "magnetic_order": "none"}, "notes_on_the_results": {"notes": ["Charges from +1 to −1 were calculated, in a supercell of 120 atoms whose images lie 11.9 Å apart. There, at one mean-value k-point, away from Γ, VASP relaxed seven defect structures with PBEsol, and then, with r²SCAN, the best at each charge that the defect held. A relaxation stops, often at its first step in the second functional, once it is predicted to gain under 4 meV more in the first or 8 meV in the second, and that gain is counted. One that runs out of steps may have up to 50 meV left. The size correction (after Kumagai and Oba) uses a static permittivity of 4.8 to 5.6 by axis. Of three sites it is on the one that is lowest at a charge of −1, by 0.09 and 0.19 eV in PBEsol. Its other charges were started only there, and on another site its levels may differ.", "Aligned by the mean electrostatic potential, HSE06's valence-band top lies 0.93 eV below r²SCAN's, and its conduction-band bottom 0.23 eV above r²SCAN's, whose gap is 6.96 eV with the supercell's settings. Unless it is said below, a deep level stays put while those edges move, so its depth changes by that edge's shift.", "At the level (0/−1) the hole is localised on a single O (one with 2 B and 1 K neighbours). Its energy is taken from the orbital that it empties, in the distorted cell with that orbital filled, since r²SCAN would spread it out, and moves with the valence-band top from r²SCAN to HSE06. It isn't known whether the defect can turn positive, since no starting structure put a second hole into the first one's distortion.", "At a charge of −1, its 3 nearest O (at first 2.73 to 3.02 Å away) move about 0.05 Å outwards, its 6 nearest F (at first 2.73 to 3.09 Å away) move about 0.1 Å outwards, and its 3 nearest B (at first 3.14 to 3.31 Å away) move about 0.05 Å outwards. At a charge of 0 the defect has the localised hole. 82% of its orbital is on one O. The O's 2 bonds to B, of 1.41 Å, lengthen by 0.12 Å, and its bond to K, of 2.69 Å, lengthens by 0.29 Å. The O moves 0.22 Å relative to those neighbours.", "At a charge of 0 the defect can capture an electron from the conduction-band bottom, which frees 5.56 eV. The atoms then move, by 4.0 amu^½ Å in mass-weighted distance, and give 1.85 eV to phonons, so the emission peaks at 3.71 eV. Of that relaxation, 0.48 eV is the correction for the cell's size, mostly for the ions' polarisation beyond it. The motion and its forces are only those within the cell. By the forces that set off that motion, the phonons' mean energy is 106 meV, and so the Huang–Rhys factor is 17. That makes the band 1.04 eV wide at half its height in the cold, and 1.06 eV at 300 K. The two states' parabolas cross 1.9 eV up, which is the classical barrier to capture without light. Any error in HSE06's gap passes into these energies. Stiff modes rule the phonons' mean energy, and far softer ones the atoms' motion, so that Huang–Rhys factor can't be trusted. In our tests in GaN, this method's emission peaks were 0.15 to 0.9 eV too low.", "By this method a hole also traps itself in the perfect crystal, by 1.57 eV, so no more than the rest of its depth binds it to the defect.", "F₂ and O₂ are taken as no richer than at 1000 K and 1 bar, and all else is at 0 K. With the Fermi level less than 4.20 eV below the conduction-band bottom its energy is below zero, so it would form until it had pushed the Fermi level back.", "HSE06 often makes so wide a gap too narrow, by a few tenths of an eV or, in the widest, by over 2 eV, so levels may lie further from one edge or both than is given, and one just inside the true gap may be missed. The edges' error also passes into the formation energies of charged states, and of those with a shallow or localised carrier."]}, "run_times": {"this_property": ["Our DFT code, r²SCAN single point (60 atoms, 12 k-points): 32 s on 4 vCPUs (Intel Xeon Platinum 8375C).", "Our DFT code, HSE06 single point (60 atoms, 8 k-points): 3.5 min on 32 vCPUs (Intel Xeon).", "Our DFT code, r²SCAN single point with band energies (60 atoms, 45 k-points, bands at 4 k-points): 18 s on 16 vCPUs (Intel Xeon).", "Our DFT code, r²SCAN DFPT Γ-point phonons, permittivity and Born charges with their ground state (60 atoms, 12 k-points, further k-points of its own for the field's response): 9 s on one H100 GPU.", "pydefect, finite-size charge corrections, 13 runs: 2 to 4 s each on 4 vCPUs, summing to 35 s.", "Its runs, timed or not, include those on the perfect crystal, and any on an element, but not those behind its hull of competing phases."]}}